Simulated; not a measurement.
{"formula": "CsNpPo2", "space_group": "P6_3/mmc", "property": "relaxed structure and formation energy", "method": {"name": "r²SCAN+rVV10", "program": "dft", "known_error": "On compounds of Pa to Cm in our tests, with or without rVV10, it missed over 50 measured formation enthalpies by 0.07 to 0.08 eV per atom and 147 volumes by 2.2% on average. Its competing phases and elements may have used any of our builds. Put on one zero, their energies agreed within 0.13 meV per atom in nine of ten, but about one magnetic run in fifty ended in another state."}, "notes": ["DFT took every step of the relaxation. No distortion of lower symmetry was looked for, except any that an order of spins or orbitals brings, so the crystal may be unstable against one.", "The hull is built from a list of measured and predicted phases of these elements, in the same method. Most of those were relaxed by a learned potential and then loosely by DFT, which in a few left the potential's cell as it was.", "In our tests the cohesive energies of Th to Cm missed by up to 1 eV per atom.", "Without spin–orbit coupling, which lowers free atoms of Tl, Pb, Bi and Po, the cohesive energy is too high.", "The density takes Po's mass number as 209.", "Our list of phases has no other structure of this formula, so none was compared.", "Nearly all the compounds of Po from which the hull is built are copies of like elements' compounds, so a missing competing phase is likelier than usual.", "A partly filled 5f shell has several states in r²SCAN, and a calculation can end in one that is up to 0.1 eV per atom above the lowest, with another gap and another ranking of the magnetic orders.", "The moments on neptunium are the spins alone, without the orbital moment, which opposes the spin and is usually as large or larger. The real moments on neptunium, and their order, may be quite different, or they may vanish.", "With moments on an open 5f shell, the gap in r²SCAN+rVV10 was typically one to two thirds of HSE06's in our tests, both without spin–orbit coupling, which may narrow them.", "r²SCAN+rVV10 can choose the wrong magnetic order, or give one to a crystal that really has none."], "caution": "Some of these results are doubtful; see the notes after them.", "structure": {"cell": {"a": 4.725, "c": 18.031}, "sites": [["Cs", "2c", "1/3", "2/3", 0.25], ["Np", "2a", 0, 0, 0], ["Po", "4f", "1/3", "2/3", 0.5993]], "relaxed_in": "r²SCAN+rVV10", "before_relaxation": {"source": "a guess, made by putting other elements into another crystal's structure, with its cell estimated from like compounds, by learned potentials and a fit to DFT's volumes", "space_group": "P6_3/mmc", "cell": {"a": 4.773, "c": 18.385}, "sites": [["Cs", "2c", "1/3", "2/3", 0.25], ["Np", "2a", 0, 0, 0], ["Po", "4f", "1/3", "2/3", 0.5966]]}}, "values": {"formation_energy_eV_per_atom": -1.174, "energy_above_hull_meV_per_atom": 0, "cohesive_energy_eV_per_atom": 3.82, "band_gap_eV": 0.91, "gap_is_direct": true, "least_direct_gap_eV": 0.91, "density_g_per_cm3": 7.51, "volume_Å3_per_atom": 43.58, "magnetic_order": "antiferromagnetic", "kind_of_order_is_decided_in_this_method": true, "net_moment_μB_per_formula_unit": 0.0, "dimensions_of_bonding": 3, "is_polar": false, "nearest_neighbours_Å": {"Np–Po": 3.26, "Cs–Po": 3.85}, "neighbours": {"Cs": "6 Po at 3.85 Å and 6 Cs at 4.73 Å", "Np": "6 Po at 3.26 Å [octahedron]", "Po": "3 Np at 3.26 Å and 3 Cs at 3.85 Å"}, "lowest_mixture_of_other_formulas": [{"formula": "Cs2Np3Po6", "space_group": "C2/m", "share_of_atoms": 0.589, "formation_energy_eV_per_atom": -1.067, "structure_is_by_analogy": true}, {"formula": "Cs2Po", "space_group": "P6_3/mmc", "share_of_atoms": 0.214, "formation_energy_eV_per_atom": -1.135, "structure_is_by_analogy": true}, {"formula": "Np5Po6", "space_group": "C2/m", "share_of_atoms": 0.196, "formation_energy_eV_per_atom": -0.937, "structure_is_by_analogy": true}], "energy_above_that_mixture_meV_per_atom": -118}, "notes_on_the_results": {"notes": ["Four compounds that might be among its lowest competing phases went uncalculated, so the energy above the hull may be too low.", "Spin–orbit coupling is strong in Po, and we haven't tested its effect on these compounds' formation energies. In those of the next element, At, that was about 0.2 eV for each At atom.", "The formation energy is relative to bcc Cs, α-Np and simple cubic Po.", "The relaxed crystal is itself among the listed phases, one built by analogy with a form of CsNpTe₂.", "Polonium and neptunium have no stable isotopes, so this crystal is radioactive.", "Its gap is called direct or indirect in the zone of the magnetic cell, which is 4 times as large as the crystal's primitive cell and folds its bands. The calculation leaves out spin–orbit coupling, which may narrow or close its gap. In our tests on 27 insulators with polonium, it took 0.7 eV off the gap in the median, and up to 1.5.", "A further run with spin–orbit coupling didn't finish."]}, "run_times": {"relaxation_and_ground_state": ["r²SCAN+rVV10 single point, 5 runs (spin-polarised): from 45 s (8 atoms, 72 k-points, light settings) to 1.9 min (16 atoms, 36 k-points, light settings) on 4 vCPUs (Intel Xeon), summing to 6.8 min.", "r²SCAN+rVV10 single point, 5 runs (spin-polarised): from 15 s (8 atoms, 256 k-points) to 2.5 min (32 atoms, 24 k-points, light settings) on 16 vCPUs, summing to 4.6 min.", "r²SCAN+rVV10 relaxation, 4 runs (spin-polarised): from 22 s (8 atoms, 192 k-points, 2 steps) to 20 min (16 atoms, 24 k-points, 12 steps) on 16 vCPUs, summing to 27 min.", "r²SCAN+rVV10 relaxation (32 atoms, 48 k-points, spin-polarised, 6 steps): 2.2 h on 32 vCPUs (Intel Xeon).", "r²SCAN+rVV10 relaxation, with its SCF unconverged (32 atoms, 48 k-points, spin-polarised): 44 min on 16 vCPUs (Intel Xeon).", "r²SCAN+rVV10 single point with band energies, with its SCF unconverged, 2 runs (32 atoms, 48 k-points, spin-polarised): 14 min (bands at 64 k-points) and 33 min (bands at 5 k-points) on 16 vCPUs.", "r²SCAN+rVV10 single point with band energies, 2 runs (32 atoms, 48 k-points, spin-polarised): 41 min (bands at 64 k-points) and 42 min (bands at 5 k-points) on 32 vCPUs (Intel Xeon).", "r²SCAN+rVV10 single point with band energies (32 atoms, 8 k-points, bands at 13 k-points, spin-polarised): 49 min on 16 vCPUs (Intel Xeon).", "r²SCAN+rVV10+SOC single point with band energies, with its SCF unconverged (32 atoms, 8 k-points, bands at 13 k-points): 3.3 h on 16 vCPUs (Intel Xeon).", "r²SCAN+rVV10+SOC single point with band energies, unfinished (32 atoms, 8 k-points, bands at 13 k-points): 5.0 h on 16 vCPUs (Intel Xeon).", "Together these used 294 vCPU-hours."]}}